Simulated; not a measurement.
{"formula": "RuSi", "space_group": "P2_13", "property": "vacancy", "of": {"defect": "Si vacancy", "charge": 0}, "method": {"name": "r²SCAN supercell, relaxed in a fixed cell", "program": "dft", "known_error": "In 25 pure metals the vacancy's energy was 0.3 eV from the measured one on average and up to 1.1 eV off, and five vacancies other than O's in compounds with a gap were 0.2 to 1.1 eV too low; no alloy or metallic compound was checked, and of magnetic compounds only two oxides, whose O vacancies were 0.3 and 0.9 eV too high."}, "notes": ["It is in a supercell of 72 atoms that repeats every 10.5 Å.", "In the compound the chemical potential of Si is at most its element's, and wherever it is lower, the vacancy costs less by as much.", "Only the neutral defect was calculated, though in a crystal with a gap a charged one may cost less.", "The remaining notes are on the crystal's structure and ground state.", "In an intermetallic compound, boride, carbide or silicide of a transition metal, the gap in r²SCAN can be too wide as well as too narrow."], "caution": "Some of these results are doubtful; see the notes after them.", "values": {"formation_energy_with_its_atom_put_in_its_element_eV": 2.96, "the_same_with_no_atom_moved_eV": 3.4, "element_as": "Si (space group Fd-3m)", "change_of_net_moment_muB": null}, "structure": {"cell": {"a": 4.705}, "sites": [["Ru", "4a", 0.1205, 0.1205, 0.1205], ["Si", "4a", 0.4123, 0.4123, 0.4123]], "relaxed_in": "r²SCAN", "starting_structure": "a calculated one from the Materials Project"}, "ground_state": {"method": "r²SCAN", "program": "dft", "energy_above_hull_meV_per_atom": 0, "magnetic_order": "none"}, "notes_on_the_results": {"notes": ["Relaxing moves the nearest atoms: 7 Ru by between 0.02 Å inwards and 0.08 Å outwards.", "The crystal's gap in r²SCAN is 0.30 eV, and the vacancy leaves 3.0 empty states in it, about 0.1 eV above the valence band (from −0.3 to 0.2 eV in this cell). Its filled levels lie in the valence band or near it, so any electrons that it frees have gone there.", "A learned potential (PET-OMat) gave DFT its first guess. It also pushed the atoms around this vacancy to look for other minima, and the lowest that it reached in that way led DFT to a higher form. Also relaxed: the same site from a pushed guess, 0.69 eV higher (its largest move is Ru's 2.01 Å, its tightest new contact is Ru–Ru at 2.65 Å and its highest filled level lies about 0.1 eV above the valence band).", "The net moment changed by 0.82 μB, which can't be trusted, since so small a cell shares the vacancy's electrons or holes between the two spins."]}, "run_times": {"this_property": ["The learned potential PET-OMat, relaxations of a supercell with a vacancy (71 atoms, 1 defect position): 26 s on 16 vCPUs (Intel Xeon).", "r²SCAN relaxation in a fixed cell, 4 runs (16 k-points): from 2.6 min (72 atoms, 4 steps) to 15 min (71 atoms, spin-polarised, 3 steps) on 16 vCPUs, summing to 32 min.", "r²SCAN single point, 7 runs: from 19 s (8 atoms, 450 k-points) to 24 min (71 atoms, 50 k-points, spin-polarised) on 16 vCPUs, summing to 54 min.", "r²SCAN single point (8 atoms, 144 k-points): 21 s on 4 vCPUs (Intel Xeon).", "Together these used 23 vCPU-hours.", "Its runs, timed or not, include those on the perfect crystal, but not any shared ones behind its element's energy."]}}